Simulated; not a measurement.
{"material": "amorphous Co₄₂Fe₂₃B₂₁Si₁₄", "nominal_atomic_percent": {"B": 21.0, "Co": 42.0, "Fe": 23.0, "Si": 14.0}, "how_its_cells_were_made": "The learned potential PET-OMat-S 1.0 cooled 4 melts of about 100 atoms (starting temperature 2400 to 2900 K) at 65 to 81 K/ps, with its pressure corrected to DFT's, to 45% of their starting temperature, and then to 300 K in a few ps. VASP, in r²SCAN at one k-point, with collinear spin from a ferromagnetic start, then relaxed each glass's atoms and volume at 0 K. So fast a quench leaves more disorder than a real glass has, and the composition may really crystallise or unmix.", "cell": "Number 3 of 4. One cell's values scatter about the glass's.", "atoms_in_the_cell": {"B": 21, "Co": 41, "Fe": 23, "Si": 14}, "structure": {"method": "A learned potential's quench, relaxed in r²SCAN by VASP.", "cubic_cell_side_angstrom": 9.961, "positions_angstrom": {"B": [[5.73, 1.96, 1.69], [4.31, 9.01, 9.19], [3.79, 4.29, 3.71], [3.95, 1.94, 1.29], [2.79, 0.46, 1.76], [8.0, 2.83, 7.32], [6.63, 6.0, 3.66], [0.72, 2.29, 3.5], [9.88, 3.04, 7.18], [1.74, 7.7, 8.91], [6.14, 0.75, 4.43], [2.45, 7.13, 2.31], [0.22, 8.58, 4.22], [9.03, 4.38, 7.85], [5.55, 4.71, 3.47], [1.73, 3.23, 6.64], [3.68, 2.43, 4.34], [6.47, 7.41, 2.68], [8.94, 2.54, 4.02], [1.05, 0.93, 2.34], [1.21, 2.44, 9.94]], "Co": [[8.12, 8.7, 6.76], [2.95, 1.32, 9.69], [7.74, 7.8, 1.03], [6.27, 9.28, 2.84], [0.36, 6.35, 8.09], [4.45, 8.86, 6.91], [2.14, 2.52, 1.96], [6.16, 5.15, 5.44], [5.98, 2.98, 6.73], [1.14, 1.6, 8.03], [7.12, 4.04, 8.64], [2.04, 3.46, 4.41], [0.4, 2.06, 5.55], [5.23, 2.45, 9.67], [0.03, 7.28, 5.71], [4.56, 1.13, 5.67], [2.31, 5.03, 2.46], [5.35, 7.91, 0.91], [3.83, 7.11, 8.62], [7.57, 4.06, 3.34], [0.14, 7.91, 0.47], [2.31, 0.83, 4.02], [8.86, 5.36, 9.74], [6.31, 9.0, 8.83], [0.82, 9.59, 5.88], [6.59, 7.56, 4.87], [2.54, 9.45, 8.22], [3.37, 2.9, 7.78], [8.42, 3.78, 5.66], [2.78, 8.49, 0.52], [9.07, 2.54, 9.26], [3.74, 8.77, 2.63], [4.57, 1.13, 3.1], [4.68, 3.64, 2.0], [2.24, 5.8, 4.79], [0.31, 8.78, 8.0], [2.11, 7.52, 6.83], [6.43, 6.43, 9.25], [4.84, 0.19, 0.82], [7.06, 1.43, 8.3], [0.03, 4.35, 3.5]], "Fe": [[7.42, 1.49, 3.02], [7.29, 3.39, 1.0], [3.91, 6.14, 1.05], [1.23, 8.87, 2.44], [9.7, 0.48, 3.79], [5.13, 5.04, 7.66], [2.35, 8.18, 4.58], [8.02, 5.99, 7.04], [1.67, 6.08, 0.23], [3.9, 3.96, 5.81], [0.54, 6.7, 3.22], [7.82, 1.43, 5.5], [0.51, 4.9, 6.12], [6.42, 5.69, 1.68], [8.68, 9.83, 9.36], [9.43, 2.2, 1.78], [4.17, 6.63, 5.96], [0.89, 0.34, 0.29], [2.99, 3.86, 0.09], [7.11, 0.9, 0.69], [4.39, 6.5, 3.51], [5.74, 2.87, 4.37], [1.02, 4.04, 8.64]], "Si": [[4.71, 8.99, 4.64], [6.36, 0.04, 6.59], [9.15, 0.81, 7.25], [4.68, 0.95, 8.08], [7.96, 9.24, 4.49], [6.13, 7.32, 7.17], [8.39, 7.54, 8.75], [0.53, 4.18, 1.1], [5.3, 4.62, 0.0], [2.5, 1.1, 6.34], [8.83, 9.65, 1.84], [8.51, 5.87, 4.69], [8.7, 5.73, 2.0], [2.65, 5.29, 7.56]]}}, "density": {"method": "The volume that VASP's r²SCAN gave after the learned potential's quench.", "known_error": "Against 31 measured amorphous metals it was 3% high on average, and its root-mean-square error in a change was 9%.", "g_per_cm3": 7.26}}